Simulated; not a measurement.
{"formula": "Na5CuO2S", "space_group": "P4/mmm", "property": "elastic stiffness", "method": {"name": "r²SCAN, from the stresses under strains of about 1% with the atoms relaxed, at 0 K", "program": "dft", "known_error": "In our tests of r²SCAN on semiconductors and insulators without moments, the bulk modulus was typically 6% from the measured one (167 crystals), and the shear modulus 4%, mostly too high (57)."}, "notes": ["The constants are the independent ones, in Voigt's notation, with x along a and y in the plane of a and b.", "The first three moduli are a polycrystal's, as Hill's means of Reuss's and Voigt's bounds, and they give the sound speeds and the Debye temperature. The hydrostatic bulk modulus is a single crystal's, in the limit of zero pressure. The minimum conductivity is Cahill's estimate of what vibrations alone would carry in the same solid fully disordered, at high temperature, and isn't the crystal's.", "An elastically stable crystal can still have unstable vibrations.", "The remaining notes are on the crystal's structure and ground state.", "r²SCAN puts Cu's and Ag's filled d levels too high, so such a compound's gap is typically 0.6 to 1.1 eV too narrow, and can close."], "structure": {"cell": {"a": 4.519, "c": 8.097}, "sites": [["Na", "1a", 0, 0, 0], ["Na", "4i", 0, 0.5, 0.2397], ["Cu", "1b", 0, 0, 0.5], ["O", "2g", 0, 0, 0.2797], ["S", "1c", 0.5, 0.5, 0]], "relaxed_in": "r²SCAN", "starting_structure": "a measured one from the Crystallography Open Database"}, "values": {"bulk_modulus_GPa": 41.9, "shear_modulus_GPa": 20.2, "young_modulus_GPa": 52.3, "poisson_ratio": 0.29, "elastically_stable": true, "elastic_constants_GPa": {"C11": 80.5, "C12": 9.9, "C13": 25.1, "C33": 104, "C44": 12.5, "C66": 18.1}, "density_g_per_cm3": 2.44, "hydrostatic_bulk_modulus_GPa": 41.1, "bulk_modulus_bounds_GPa": [41.1, 42.8], "shear_modulus_bounds_GPa": [18.2, 22.3], "universal_anisotropy_index": 1.2, "bulk_over_shear_modulus": 2.07, "young_moduli_along_x_y_z_GPa": [74.2, 74.2, 89.8], "linear_compressibilities_along_x_y_z_per_TPa": [9.69, 9.69, 4.95], "longitudinal_sound_speed_km_per_s": 5.32, "transverse_sound_speed_km_per_s": 2.88, "mean_sound_speed_km_per_s": 3.22, "debye_temperature_K": 363, "minimum_lattice_thermal_conductivity_W_per_m_K": 0.89}, "ground_state": {"method": "r²SCAN", "program": "dft", "energy_above_hull_meV_per_atom": 0, "magnetic_order": "none"}, "run_times": {"this_property": ["r²SCAN relaxation in a fixed cell for the elastic constants, 2 runs (9 atoms, 128 k-points, 4 steps): 9 to 11 s each on 16 vCPUs (AMD EPYC).", "r²SCAN relaxation in a fixed cell for the elastic constants, 3 runs (9 atoms, 128 k-points): from 10 s (1 step) to 23 s (4 steps) on 4 vCPUs (AMD EPYC), summing to 55 s.", "Together these used 9.0 vCPU-minutes."]}}